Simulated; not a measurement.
{"formula": "SrYAgSe3", "space_group": "Cmcm", "property": "surface energy and band edges", "of": {"face": "(0 1 0)", "termination": "Sr, with 2 Se at 1.42 Å beneath it as cut"}, "method": {"name": "r²SCAN+rVV10 on a slab, with HSE06 for the band edges that are marked so", "program": "dft", "known_error": "In our tests on ten faces, ionisation energies were on average 0.4 eV off in HSE06 and 0.8 in r²SCAN, and up to 1.1 and 1.7 too low (MgO), and seven faces' affinities 0.3 and 0.4 eV off on average, and up to 0.9 and 1.2; the surface energy is untested."}, "notes": ["The band edges are the crystal's own, and leave out the face's states in the gap.", "The cut parts a slightly buckled plane of atoms, and a face that ends in the whole plane can have very different values.", "The cut breaks 18.1 Sr–Se (3.08 to 3.59 Å) bonds per nm², for the two new faces together.", "The slab is bare and stoichiometric. A learned potential (PET-OMat) chose its cut and starting positions, from which r²SCAN+rVV10 relaxed it, with its middle held. A reconstruction may have been missed.", "The remaining notes are on the crystal's structure and ground state.", "r²SCAN+rVV10 puts Cu's and Ag's filled d levels too high, so such a compound's gap is typically 0.6 to 1.1 eV too narrow, and can close."], "caution": "The crystal's structure or ground state is in some doubt; see the notes after the results.", "structure": {"cell": {"a": 4.163, "b": 13.716, "c": 10.627}, "sites": [["Ag", "4c", 0, 0.4723, 0.25], ["Sr", "4c", 0, 0.7547, 0.25], ["Y", "4a", 0, 0, 0], ["Se", "4c", 0, 0.0892, 0.25], ["Se", "8f", 0, 0.3584, 0.0548]], "relaxed_in": "r²SCAN+rVV10", "starting_structure": "a calculated one, made by putting other elements into a structure from the Materials Project or the Crystallography Open Database and relaxing it with the learned potential PET-OMat", "slab": {"atoms": 36, "thickness_A": 20.6, "surface_cell": {"a": 4.16, "b": 10.63, "gamma": 90.0}}}, "values": {"surface_energy_J_per_m2": 0.77, "ionisation_energy_eV": 3.39, "electron_affinity_eV": 1.67, "ionisation_energy_hse06_eV": 3.65, "electron_affinity_hse06_eV": 1.47, "gap_at_face_eV": 1.36, "filled_surface_states_above_valence_top_eV": 0.25, "empty_surface_states_below_conduction_bottom_eV": 0.11, "tensile_surface_stress_averaged_over_directions_N_per_m": -0.6, "outer_atoms_move_out_from_slab_middle_A": {"Sr": -0.61}}, "ground_state": {"method": "r²SCAN+rVV10", "program": "dft", "energy_above_hull_meV_per_atom": 9, "magnetic_order": "none"}, "notes_on_the_results": {"notes": ["The remaining notes are on the crystal's structure and ground state.", "The crystal lies 9 meV per atom above another structure of this formula, one from Alexandria in space group P2_1/m."]}, "run_times": {"this_property": ["The learned potential PET-OMat, first guess at the structure, which DFT may not use (12 atoms): 8 s on 4 vCPUs (AMD EPYC).", "The learned potential PET-OMat, screening and relaxations of candidate slabs, 3 runs (at most 128 atoms): from 28 s (1 face) to 6.3 min (14 faces) on 16 vCPUs, summing to 7.3 min.", "r²SCAN+rVV10 relaxation in a fixed cell, 6 runs (cell with vacuum): from 22 s (24 atoms, 8 k-points, 5 steps) to 63 s (60 atoms, 4 k-points, 6 steps) on 16 vCPUs (AMD EPYC), summing to 3.5 min.", "r²SCAN+rVV10 single point, 4 runs (10 k-points, cell with vacuum): from 19 s (36 atoms) to 48 s (60 atoms) on 16 vCPUs (AMD EPYC), summing to 2.2 min.", "r²SCAN+rVV10 single point, 8 runs: from 15 s (12 atoms, 60 k-points) to 58 s (24 atoms, 10 k-points, cell with vacuum) on 4 vCPUs (AMD EPYC), summing to 4.0 min.", "r²SCAN+rVV10 single point with band energies, 3 runs (10 k-points, bands at 21 k-points, cell with vacuum): from 32 s (36 atoms) to 2.1 min (48 atoms) on 16 vCPUs (AMD EPYC), summing to 4.7 min.", "r²SCAN+rVV10 single point with band energies, 2 runs (12 atoms, bands at 1 k-point): 14 s (24 k-points) and 16 s (48 k-points) on 4 vCPUs (AMD EPYC).", "HSE06 single point (12 atoms, 48 k-points): 29 s on 16 vCPUs (AMD EPYC).", "HSE06 single point, 3 runs (cell with vacuum): from 36 s (24 atoms, 3 k-points) to 69 s (36 atoms, 3 k-points) on 16 vCPUs (AMD EPYC), summing to 2.9 min.", "Together these used 5.9 vCPU-hours.", "These runs were for 3 cuts of its faces together."]}}